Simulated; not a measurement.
{"formula": "AcRuGeN", "space_group": "P4/nmm", "property": "band gap", "method": {"name": "HSE06, without phonons or spin–orbit coupling, but for the values that name the coupling", "program": "dft", "known_error": "In our tests HSE06 closed several narrow gaps, of up to 0.3 eV, and an optical one of 0.75 eV. A zero can also be false where the real crystal has a lower symmetry."}, "notes": ["The calculation keeps the crystal's symmetry, so it could miss a gap that needs orbitals or charges to order, or atoms to pair."], "structure": {"origin_choice": 2, "cell": {"a": 4.136, "c": 8.604}, "sites": [["Ac", "2c", 0.25, 0.25, 0.3388], ["Ru", "2a", 0.75, 0.25, 0], ["Ge", "2c", 0.25, 0.25, 0.8546], ["N", "2c", 0.25, 0.25, 0.6304]], "relaxed_in": "r²SCAN", "starting_structure": "a calculated one from the Alexandria database"}, "values": {"band_gap_eV": 0.0, "band_gap_with_spin_orbit_eV": 0.0}, "ground_state": {"method": "r²SCAN", "program": "dft", "energy_above_hull_meV_per_atom": 0, "band_gap_eV": 0.0, "band_gap_with_spin_orbit_eV": 0.0, "magnetic_order": "none"}, "notes_on_the_results": {"notes": ["When HSE06 is made self-consistent with spin–orbit coupling, any gap is still under 0.05 eV."]}, "run_times": {"this_property": ["HSE06 single point with band energies (8 atoms, 128 k-points, bands at 7 k-points): 46 s on 16 vCPUs (Intel Xeon).", "HSE06 single point (8 atoms, 128 k-points): 48 s on 16 vCPUs (Intel Xeon).", "HSE06+SOC single point with band energies (8 atoms, 128 k-points, bands at 2 k-points): 3.2 h on 32 vCPUs (Intel Xeon).", "Together these used 103 vCPU-hours."]}}